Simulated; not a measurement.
{"series": "Guests making the same hops into vacancies of amorphous WSi₂, in which only the guest changes", "guest": "La", "host": "amorphous WSi₂", "what": "One La atom on a site of W, hopping into a vacancy of that site's element beside it. A real glass needn't diffuse by vacancies, which can close up, above all when it's warm.", "method": "Plane-wave PAW DFT in our DFT code, in neutral cells at the host's own lattice, with a Gaussian smearing of 0.1 eV and no vibrational terms. r²SCAN relaxed the atoms to about 0.025 eV/Å, and ran climbing-image elastic bands to 0.06, at the one k-point (¼, ¼, ¼) and without the program's default test that a top has only one unstable direction. Its energies are single points with a search for lower electronic states, on a shifted 2×2×2 mesh, with a smooth cutoff centred on 510 eV, and are extrapolated to no smearing. PBEsol and RPBE have the same structures, scaled to the host's volume in that functional, with no relaxation or search of their own, so a very low barrier can come out negative. They start from r²SCAN's state, or for a foreign guest from V to Ni afresh, with a moment on it.", "search": "The learned potential PET-MAD-S 1.6 tried 24 random vacancies, each with up to three of its nearest like atoms. 23 stayed open at both ends of a hop with a barrier, and each took its easiest such hop. r²SCAN ran 12 of them for the host's own atom, and these are among those that it confirmed. So they aren't a fair sample of all its sites, and probably favour that atom over a guest. A guest starts from that atom's band. The potential also relaxed three bowed paths for it, and r²SCAN ran the lowest that went another way, if that was about as low. Other neighbours' hops, and the vacancy's way back round the guest, weren't tried.", "definitions": "The substitution energy is that of exchanging a host atom for the guest, with both elements as reservoirs. It and the binding count from any lower state to which the host relaxed once its atom was put back (host_settled_by_eV). A vacancy's formation energy is against its own element too. The binding is positive where the guest makes the vacancy cheaper to form. The barrier is the path's top over its start. The activation over the host's own atom is the guest's barrier, less that atom's on the same hop and less the binding. An element's reference is its crystal, relaxed in each functional: double hexagonal close-packed La; body-centred cubic W. A rate is (kT/h) exp(−barrier/kT), with that prefactor assumed, for a guest that is already at the start. It ignores the hop back, and so is no rate of diffusion. Neighbours lie within 0.45 Å of the sum of the two covalent radii. Charges and volumes are Bader's, and are null where the program warned of unstable basins at or beside the guest, and for Be, whose charges proved erratic. Moments are Hirshfeld's, and in a host that is otherwise no magnet a small one on the cell alone may be an artefact. atoms_near lists those within 3.6 Å of the guest, by their x, y and z from it in Å. band is at the one k-point, and gives each image's distance of the guest from its start in Å, and its energy in eV. Of the other bands, an unfinished one was usually stopped as too high, so its top is no saddle, and one to no well ends under 0.05 eV below its top. band's_warnings are the program's own codes. estimated_change_at_a_relaxed_volume_eV comes from the pressures and the bulk modulus, and isn't included in any value.", "lab_check": "This sort of host hasn't been checked. In metallic glasses, changes between guests in the main method's mean activation over the host's own atom missed those in measured activation energies of diffusion by 105% of their size.", "known_errors": "Sites differ, and one guest's barriers in one host scatter by a median 60% of their mean. A missed path leaves a barrier too high. Twice as many bowed paths from another seed moved 48 barriers by a mean of 0.000 eV (0.0% of their mean size). Going from the one k-point to the mesh moved 1309 barriers of voids and vacancies by a mean of 0.05 eV (5% of their mean size), and a 3×3×3 mesh then moved 16 voids' barriers by a mean of 0.02 eV (1% of their mean size). VASP's r²SCAN, on the same structures, differed from 23 barriers by a mean of 0.005 eV (0.5% of their mean size). The test of a top's order left 13 voids' barriers unchanged, 12 of them in metallic glasses. Three more, in trial cells of nitrides, gave no comparison, as the repeat found a lower start. No larger cell was tried.", "the_host": {"cells": "3 periodic cells with no surface, chosen from four or five for a low energy and no strong Bragg peak, though so small a cell can be partly ordered or demixed. Learned potentials quenched them from the melt (NEP89, under 1 GPa, at about 2 and 10 K/ps). The learned PET-MAD-S 1.6 annealed each briefly and kept whichever of 580 or more local disturbances, swaps of unlike atoms among them, lowered it, and r²SCAN relaxed it to about zero stress. Such a glass can still settle further, and a deposited film can be more porous, less pure or crystalline.", "atoms_in_a_cell": {"Si": 72, "W": 36}, "in_r²SCAN_without_spin": {"density_g_cm3": 9.02, "one_cell's_rough_bulk_modulus_GPa": 180, "states_at_the_Fermi_level_per_eV_and_atom": 0.32, "mean_Bader_charges_e": {"Si": -0.1, "W": 0.2}}}, "over_the_hops": {"on_W_sites": {"substitution_energy_eV": {"count": 4, "mean": {"r²SCAN": 1.3, "PBEsol": 1.22, "RPBE": 1.16}, "r²SCAN's_range": [0.28, 2.21], "r²SCAN's_standard_error": 0.42, "methods'_agreement_beyond_0.05_eV": {"on_each_member's_sign": {"agree": 4, "disagree": 0}, "on_each_pair's_order": {"agree": 6, "disagree": 0}}}, "binding_to_the_vacancy_eV": {"count": 2, "mean": {"r²SCAN": 2.08, "PBEsol": 1.96, "RPBE": 1.9}, "r²SCAN's_range": [1.51, 2.65], "r²SCAN's_standard_error": 0.57, "methods'_agreement_beyond_0.05_eV": {"on_each_member's_sign": {"agree": 2, "disagree": 0}, "on_each_pair's_order": {"agree": 1, "disagree": 0}}}, "barrier_eV": {"count": 2, "mean": {"r²SCAN": 1.29, "PBEsol": 0.96, "RPBE": 0.97}, "r²SCAN's_range": [1.23, 1.35], "r²SCAN's_standard_error": 0.06, "methods'_agreement_beyond_0.05_eV": {"on_each_member's_sign": {"agree": 2, "disagree": 0}, "on_each_pair's_order": {"agree": 0, "disagree": 0, "too_close_to_tell": 1}}}, "activation_over_the_host's_own_atom_eV": {"count": 1, "mean": {"r²SCAN": -2.72, "PBEsol": -2.74, "RPBE": -2.67}, "methods'_agreement_beyond_0.05_eV": {"on_each_member's_sign": {"agree": 1, "disagree": 0}}}}}, "hops": [{"hop": 1, "cell": 1, "between_sites_of": "W", "no_barrier": "From both sites the guest relaxed to within 1 Å of one place, so it makes no hop between them.", "left_the_site": "With no vacancy beside it, the guest slid 1.3 Å off the site.", "no_binding": "The guest's places with and without the vacancy are 2.2 Å apart, so the difference between two sites would count as binding.", "doubts": ["At the start, the guest lies over 1 Å from its place in the hop of the host's own atom."], "substitution_energy_eV": {"r²SCAN": 1.04, "PBEsol": 0.92, "RPBE": 0.81}, "barrier_of_the_host's_own_atom_eV": {"r²SCAN": 3.1, "PBEsol": 2.87, "RPBE": 2.85}, "vacancy's_formation_energy_with_no_guest_eV": {"PBEsol": 0.67, "RPBE": 0.39}, "in_r²SCAN": {"with_no_vacancy": {"distance_from_the_site_Å": 1.3, "neighbours": {"Si": {"count": 10, "shortest_Å": 2.8, "mean_Å": 3.06}, "W": {"count": 5, "shortest_Å": 3.49, "mean_Å": 3.62}}, "charge_e": 1.32, "volume_Å³": 19.7, "moment_μB": 0.0}, "at_the_start": {"neighbours": {"Si": {"count": 12, "shortest_Å": 2.78, "mean_Å": 3.14}, "W": {"count": 4, "shortest_Å": 3.86, "mean_Å": 3.94}}, "charge_e": 1.36, "volume_Å³": 20.7, "moment_μB": 0.0}}}, {"hop": 2, "cell": 1, "between_sites_of": "W", "no_binding": "The guest's places with and without the vacancy are 1.1 Å apart, so the difference between two sites might count as binding.", "doubts": ["At the start, the guest lies over 1 Å from its place in the hop of the host's own atom."], "barrier_eV": {"r²SCAN": 1.23, "PBEsol": 0.91, "RPBE": 0.96}, "end_over_start_eV": {"r²SCAN": -0.12, "PBEsol": -0.64, "RPBE": -0.31}, "substitution_energy_eV": {"r²SCAN": 2.21, "PBEsol": 2.06, "RPBE": 1.98}, "barrier_of_the_host's_own_atom_eV": {"r²SCAN": 2.32, "PBEsol": 2.43, "RPBE": 2.23}, "vacancy's_formation_energy_with_no_guest_eV": {"r²SCAN": 2.34, "PBEsol": 2.19, "RPBE": 1.98}, "log10_of_the_hop's_rate_per_s": {"100 °C": {"r²SCAN": -3.8, "PBEsol": 0.6, "RPBE": -0.1, "spread": 4.4}, "400 °C": {"r²SCAN": 3.9, "PBEsol": 6.3, "RPBE": 6.0, "spread": 2.4}}, "in_r²SCAN": {"with_no_vacancy": {"distance_from_the_site_Å": 0.8, "neighbours": {"Si": {"count": 10, "shortest_Å": 2.63, "mean_Å": 3.03}, "W": {"count": 8, "shortest_Å": 2.92, "mean_Å": 3.42}}, "charge_e": 1.06, "volume_Å³": 17.8, "moment_μB": 0.0}, "at_the_start": {"neighbours": {"Si": {"count": 10, "shortest_Å": 2.95, "mean_Å": 3.16}, "W": {"count": 6, "shortest_Å": 3.45, "mean_Å": 3.69}}, "charge_e": 1.46, "volume_Å³": 20.8, "moment_μB": 0.0, "atoms_near": "Si 0.87 -1.67 -2.27; Si 2.06 -2.11 0.06; Si -0.52 2.88 -0.47; Si 0.04 -0.53 2.93; Si -2.67 -0.28 1.37; Si -2.02 1.48 -1.87; Si 2.23 2.07 -0.92; Si -0.24 0.90 -3.27; Si -2.85 -1.88 -0.34; W 2.52 -0.73 2.24; W -2.78 2.02 0.40; W 2.19 0.39 -2.82"}, "at_the_top": {"neighbours": {"Si": {"count": 11, "shortest_Å": 2.84, "mean_Å": 3.02}, "W": {"count": 2, "shortest_Å": 3.27, "mean_Å": 3.68}}, "charge_e": 1.23, "volume_Å³": 19.8, "moment_μB": 0.0}, "moving_most_across_the_top": "Si, 2.8 Å from the guest", "at_the_end": {"neighbours": {"Si": {"count": 12, "shortest_Å": 2.79, "mean_Å": 3.1}, "W": {"count": 5, "shortest_Å": 3.47, "mean_Å": 3.71}}, "charge_e": 1.33, "volume_Å³": 19.5, "moment_μB": 0.0}, "jump_Å": 2.8, "neighbours_left_behind": 8, "other_atoms_that_moved_over_1_Å": ["Si 2.1", "Si 1.8", "Si 1.6", "Si 1.2", "Si 1.2"], "band": [[0.0, 0.0], [0.0, 0.15], [0.1, 0.08], [0.2, 0.09], [0.5, 0.23], [0.6, 0.3], [1.2, 0.86], [1.6], [2.2, 0.9], [2.6, -0.05], [2.8, -0.08]], "other_bands'_tops_eV": ["2.24 (unfinished)"], "moved_with_spin": false, "rise_in_the_cell's_pressure_from_start_to_top_GPa": -0.15, "estimated_change_at_a_relaxed_volume_eV": {"barrier": 0.02}}, "notes_on_the_results": {"doubts": ["At the end, a host atom lies over 1 Å from its place in the hop of the host's own atom."]}}, {"hop": 3, "cell": 2, "between_sites_of": "W", "no_barrier": "From both sites the guest relaxed to within 1 Å of one place, so it makes no hop between them.", "doubts": ["At the start, the guest lies over 1 Å from its place in the hop of the host's own atom."], "substitution_energy_eV": {"r²SCAN": 0.28, "PBEsol": 0.41, "RPBE": 0.41}, "binding_to_the_vacancy_eV": {"r²SCAN": 2.65, "PBEsol": 2.65, "RPBE": 2.54}, "barrier_of_the_host's_own_atom_eV": {"r²SCAN": 1.42, "PBEsol": 1.6, "RPBE": 1.46}, "vacancy's_formation_energy_with_no_guest_eV": {"PBEsol": 1.51, "RPBE": 1.26}, "in_r²SCAN": {"with_no_vacancy": {"distance_from_the_site_Å": 1.0, "neighbours": {"Si": {"count": 11, "shortest_Å": 2.8, "mean_Å": 3.22}, "W": {"count": 7, "shortest_Å": 2.62, "mean_Å": 3.5}}, "charge_e": 1.16, "volume_Å³": 19.4, "moment_μB": 0.0}, "at_the_start": {"neighbours": {"Si": {"count": 12, "shortest_Å": 2.87, "mean_Å": 3.19}, "W": {"count": 7, "shortest_Å": 3.5, "mean_Å": 3.77}}, "charge_e": 1.42, "volume_Å³": 20.3, "moment_μB": 0.0, "atoms_near": "Si -1.68 -2.00 1.18; Si -0.05 1.22 -2.60; Si 2.31 1.29 1.43; Si 2.52 -1.34 -1.16; Si -1.10 0.67 2.80; Si -3.02 1.10 -0.26; Si 2.50 1.11 -1.79; Si 1.57 -2.81 0.58; Si -1.14 -2.95 -1.05; Si 0.27 -2.03 2.64; Si -1.53 3.03 0.71; Si -0.67 -1.20 -3.19; W 0.47 2.78 2.07"}}}, {"hop": 4, "cell": 3, "between_sites_of": "W", "doubts": ["Some of these results are doubtful; see the notes after them."], "barrier_eV": {"r²SCAN": 1.35, "PBEsol": 1.01, "RPBE": 0.99}, "end_over_start_eV": {"r²SCAN": 1.13, "PBEsol": 0.79, "RPBE": 0.82}, "substitution_energy_eV": {"r²SCAN": 1.67, "PBEsol": 1.48, "RPBE": 1.44}, "binding_to_the_vacancy_eV": {"r²SCAN": 1.51, "PBEsol": 1.27, "RPBE": 1.25}, "activation_over_the_host's_own_atom_eV": {"r²SCAN": -2.72, "PBEsol": -2.74, "RPBE": -2.67}, "barrier_of_the_host's_own_atom_eV": {"r²SCAN": 2.56, "PBEsol": 2.48, "RPBE": 2.4}, "vacancy's_formation_energy_with_no_guest_eV": {"PBEsol": 1.53, "RPBE": 1.28}, "log10_of_the_hop's_rate_per_s": {"100 °C": {"r²SCAN": -5.4, "PBEsol": -0.7, "RPBE": -0.4, "spread": 5.0}, "400 °C": {"r²SCAN": 3.0, "PBEsol": 5.6, "RPBE": 5.8, "spread": 2.8}}, "in_r²SCAN": {"with_no_vacancy": {"distance_from_the_site_Å": 0.6, "neighbours": {"Si": {"count": 10, "shortest_Å": 2.82, "mean_Å": 2.98}, "W": {"count": 6, "shortest_Å": 3.01, "mean_Å": 3.5}}, "charge_e": 1.18, "volume_Å³": 18.4, "moment_μB": 0.0}, "at_the_start": {"neighbours": {"Si": {"count": 10, "shortest_Å": 2.84, "mean_Å": 3.04}, "W": {"count": 5, "shortest_Å": 3.45, "mean_Å": 3.69}}, "charge_e": 1.33, "volume_Å³": 19.9, "moment_μB": 0.0}, "at_the_top": {"neighbours": {"Si": {"count": 10, "shortest_Å": 2.69, "mean_Å": 2.9}, "W": {"count": 5, "shortest_Å": 3.13, "mean_Å": 3.66}}, "charge_e": 1.11, "volume_Å³": 18.8, "moment_μB": 0.0, "atoms_near": "Si -1.83 -1.94 0.39; Si 1.96 -1.57 1.01; Si 0.06 1.00 -2.60; Si 2.62 0.75 1.03; Si -2.27 0.49 1.77; Si -0.09 0.92 2.77; Si -0.17 -1.58 2.51; Si -0.02 2.87 -0.81; Si -2.41 1.87 -0.30; Si -1.31 -1.95 -1.97; W 2.27 1.70 -1.33; W 1.06 2.91 1.52; W -3.15 -0.41 -1.40"}, "moving_most_across_the_top": "Si, 3.1 Å from the guest", "at_the_end": {"neighbours": {"Si": {"count": 10, "shortest_Å": 2.71, "mean_Å": 2.87}, "W": {"count": 3, "shortest_Å": 3.14, "mean_Å": 3.34}}, "charge_e": 1.07, "volume_Å³": 18.2, "moment_μB": 0.0}, "jump_Å": 2.22, "neighbours_left_behind": 8, "other_atoms_that_moved_over_1_Å": ["Si 2.7", "Si 1.3"], "band": [[0.0, 0.0], [0.2, 0.43], [0.5, 0.39], [0.7, 0.36], [1.3, 0.49], [1.7, 0.64], [1.9, 0.58], [2.0, 0.44], [2.0, 0.82], [2.1, 1.33], [2.2, 1.09]], "other_bands'_tops_eV": ["1.33"], "moved_with_spin": false, "rise_in_the_cell's_pressure_from_start_to_top_GPa": 0.89, "estimated_change_at_a_relaxed_volume_eV": {"barrier": -0.07}}, "notes_on_the_results": {"doubts": ["At the start, a host atom lies over 1 Å from its place in the hop of the host's own atom."]}}], "run_times": ["r²SCAN relaxations and elastic bands in our DFT code, for a hop into a vacancy, 4 runs (107 atoms): 31 to 55 s each on one H200.", "searches for lower electronic states, and single points in r²SCAN, PBEsol and RPBE, in our DFT code, 6 runs (107 to 108 atoms): 21 to 77 s each on one H200.", "a search for paths on the learned potential PET-MAD-S 1.6, 4 runs (107 atoms): 51 to 711 s each on 4 vCPUs (AMD EPYC).", "r²SCAN relaxations and elastic bands in our DFT code, for a hop into a vacancy, 4 runs (107 atoms): 17 to 109 s each on one H100.", "searches for lower electronic states, and single points in r²SCAN, PBEsol and RPBE, in our DFT code, 9 runs (107 to 108 atoms): 26 to 67 s each on one H100.", "r²SCAN relaxations in our DFT code, of a guest on the host's site, 4 runs (108 atoms): 289 to 419 s each on 8 vCPUs (Intel Xeon).", "r²SCAN relaxation of an element's crystal in our DFT code, 2 runs (1 to 4 atoms): 9 to 338 s each on 8 vCPUs (AMD EPYC).", "PBEsol relaxation of an element's crystal in our DFT code, 2 runs (1 to 4 atoms): 7 to 19 s each on 8 vCPUs (AMD EPYC).", "RPBE relaxation of an element's crystal in our DFT code, 2 runs (1 to 4 atoms): 8 to 20 s each on 8 vCPUs (AMD EPYC)."]}